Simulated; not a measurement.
{"formula": "CdCN2", "space_group": "R-3m", "property": "point defect", "of": {"defect": "N on Cd's site"}, "method": {"name": "HSE06 supercell at one k-point, with the atoms held where r²SCAN left them after a search in PBEsol, and corrected for its size", "program": "VASP 6.6.1, with our DFT code for the band gap and the permittivities, and pydefect 0.10.1 for the correction", "known_error": "This sort of defect wasn't checked systematically, but donors' levels deeper than 0.1 eV were 0.3 eV from measured ones on average, and anion vacancies' 0.5 eV."}, "notes": ["Charges from +3 to −1 were calculated, in a supercell of 64 atoms whose images lie 9.5 Å apart. There, at one mean-value k-point, away from Γ, VASP relaxed 15 defect structures with PBEsol, and then, with r²SCAN, the best at each charge that the defect held. A relaxation stops, often at its first step in the second functional, once it is predicted to gain under 4 meV more in the first or 8 meV in the second, and that gain is counted. One that runs out of steps may have up to 50 meV left. The size correction (after Kumagai and Oba) uses a static permittivity of 8.1 to 16.9 by axis.", "The remaining notes are on the crystal's structure and ground state.", "The gap in r²SCAN is typically 20 to 30% too narrow, by our tests."], "caution": "Some of these results are doubtful; see the notes after them.", "values": {"host_band_gap_eV": 3.63, "stable_charges": null, "transition_levels": [{"charges": "+1/-1", "above_valence_band_eV": 0.25, "below_conduction_band_eV": 3.38}]}, "structure": {"cell": {"a": 3.547, "c": 14.549}, "sites": [["Cd", "3a", 0, 0, 0], ["C", "3b", 0, 0, 0.5], ["N", "6c", 0, 0, 0.4156]], "relaxed_in": "r²SCAN", "starting_structure": "a measured one from the Crystallography Open Database"}, "ground_state": {"method": "r²SCAN", "program": "our DFT code", "energy_above_hull_meV_per_atom": 0, "magnetic_order": "none"}, "notes_on_the_results": {"notes": ["VASP then ran HSE06 on four of the defect's structures and on the perfect cell, with the atoms held. Those are the states that were stable in r²SCAN or might become so, and the hybrid hasn't tested any other charge. The valence-band top is the perfect cell's highest level, moved by r²SCAN's step from its k-point to the true top, and the gap of 3.6 eV is HSE06's by our DFT code.", "The study in r²SCAN has these doubts. A separate search, for the crystal's doping limits, found this defect lower, with a formation energy at the valence-band top of 11.73 eV at a charge of −3. So which charges are stable isn't settled, nor is any level or energy that this undercuts. The hybrid ran only on its structures, so a level beside a charge of −3 isn't settled here either.", "As the Fermi level rises through the gap, the defect's charge seems to go from +1 to −1. (+1/−1) lies 0.25 eV above the valence-band top and 3.38 eV below the conduction-band bottom. It takes more than one electron at once (negative U), and there the charge 0 lies 0.16 eV higher by a hydrogen-like estimate.", "Counting from the valence-band top, the study from r²SCAN's energies, in the same gap, has (+1/−1) at 0.13 eV.", "At a charge of +1, it has 2 N at 1.32 Å, where Cd had 6 N at 2.37 Å (of which 4 N are now 2.82 to 3.24 Å away), and lies 0.9 Å off the site. At a charge of −1, it has 1 N at 1.11 Å, where Cd had 6 N at 2.37 Å (of which 5 N are now 2.63 to 3.25 Å away), and lies 0.6 Å off the site, and 2 N atoms have moved 1.7 Å off their sites.", "At a charge of +1, HSE06 leaves a force of 1.6 eV/Å, net of any in the perfect cell, on an atom, so that state might gain up to some tenths of an eV by relaxing.", "Places off the site weren't searched at a charge of +3, and so small an ion may lie lower at one. Only the nearest neighbours are listed, so longer bonds may be left out.", "HSE06 often makes so wide a gap too narrow, by a few tenths of an eV or, in the widest, by over 2 eV, so levels may lie further from one edge or both than is given, and one just inside the true gap may be missed."]}, "run_times": {"this_property": ["Our DFT code, r²SCAN single point (4 atoms, 196 k-points): 4 s on 4 vCPUs (AMD EPYC).", "Our DFT code, HSE06 single point with band energies (4 atoms, 196 k-points, bands at 2 k-points): 13 s on 16 vCPUs (AMD EPYC).", "Our DFT code, r²SCAN single point with band energies (4 atoms, 320 k-points, bands at 4 k-points): 4 s on 4 vCPUs (AMD EPYC).", "Our DFT code, r²SCAN DFPT Γ-point phonons, permittivity and Born charges with their ground state (4 atoms, 320 k-points, further k-points of its own for the field's response): 14 s on 4 vCPUs (AMD EPYC).", "pydefect, finite-size charge corrections, 21 runs: 2 to 3 s each on 4 vCPUs, summing to 56 s.", "Its runs, timed or not, include those on the perfect crystal, and the semilocal search for the defect's structures."]}}